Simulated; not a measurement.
{"material": "amorphous SiO₂/largely crystalline HfO₂ with an oxide layer of 50% Al and 50% Dy, at 3.6×10¹⁴ cations/cm²", "family": "thinner and thicker dipole layers between amorphous silica and largely crystalline hafnia", "design": {"dopant": "Al", "codopant": "Dy", "share": 50, "cations": 4}, "added_cations_1e14_per_cm2": {"Al": 1.81, "Dy": 1.81}, "method": "Learned potentials made this structure. NEP89 quenched the two films, and PET-MAD relaxed them, and then, with every mass set to 25 u, melted the middle of the stack at 5000 K, held it at 3200 K for 4.5 ps, cooled it to 1400 K in 9 ps and then to 100 K, and relaxed it. r²SCAN in our DFT code at 500 eV (PAW, Γ point, dipole correction) then relaxed it for up to 12 steps, towards 0.12 eV/Å. Atoms tagged 0 stayed where the potentials put them, and those tagged 2 moved as one body. The undoped stacks' and crystalline oxides' values were calculated beforehand in our DFT code, with the same PAW files. A threshold shift is the vacuum step of a blank, which is the same stack with a layer of HfO₂, less this stack's. The learned potential is poor for open 4f shells, so it melted Y in place of Dy, and only the DFT relaxation tells the two apart. There Dy is trivalent, with its 4f electrons held in the core, so their levels are left out of the gap. The blank's layer has as many cations as this one. What HSE06 adds to the blank is taken from a blank with eight. No cell was tested for whether bonds still join the silica to the hafnia.", "check_against_measurements": "At this dose the method failed its check. With La, Al and Y, mean shifts from the blank were 0.165 V off, where predicting no shift gives 0.166, though the three came out in the measured order. From the stack with no layer, which wasn't the check's zero, they were 0.05 V off. The measured values were interpolated or scaled from other doses, and the other elements and quantities are unchecked at this one. Measured with Al alone, in other stacks: +40 mV for each 10¹⁴/cm² (Suarez-Segovia et al., IEEE Electron Device Letters), and +0.12 V for 0.56 nm of its oxide (Zheng et al., IEEE Transactions on Electron Devices, 2022). Measured with Dy alone, in other stacks: about −0.25 V from a 1 nm cap, of which an unknown share reached the interface (Van Elshocht et al., Journal of Vacuum Science and Technology B 27, 209, 2009).", "limits": "There is no silicon channel, gate metal or fixed charge, and the layer was put at the interface by hand. The potentials have no explicit long-range electrostatics. PET-MAD's energies favour large dipoles more than r²SCAN's do, so it probably exaggerates differences between layers. The slab's free faces can set its gap. The melt's height is fixed by an assumed volume for each oxide, which the added thickness mostly repeats.", "note": "This is one small glass. Its step scatters from glass to glass by 0.6 to 1.2 V, depending on the layer, so only the mean of many is a prediction. A state's shares are as our DFT code divides it among the atoms, and another division would give other shares.", "caution": "Some of these results are doubtful; see the notes after them.", "zero_of_the_shifts": "The blank only adds HfO₂ to HfO₂, which should shift nothing, yet its vacuum step lies 0.21 ± 0.05 V from that of the stack with no layer, for an unknown cause. So the zero of these shifts is unsure by about that much, and those from the blank were mostly more negative than the measured ones. This layer's mean shift is negative from the blank and positive from the stack with no layer, so the calculation doesn't show which way it moves a threshold.", "threshold_shift_of_all_cells_V": {"mean": -0.112, "standard_error": 0.088, "cells": 124, "mean_from_the_stack_with_no_layer": 0.103}, "r2SCAN": {"vacuum_step_hafnia_less_silica_eV": -0.844, "slab_gap_eV": 4.085, "highest_filled_state_shares": {"Si": 0.01, "O": 0.95, "Hf": 0.03, "Dy": 0.0, "Al": 0.0}, "lowest_empty_state_shares": {"Si": 0.0, "O": 0.41, "Hf": 0.59, "Dy": 0.0, "Al": 0.0}, "threshold_shift_V": -0.491, "largest_force_left_eV_per_angstrom": 0.118, "dopants": {"Al": {"effective_coordination_number": 3.67, "oxygen_bond_angstrom": 1.769, "share_of_its_oxygens_on_Si": 0.86, "share_of_its_oxygens_on_Hf": 0.14}, "Dy": {"effective_coordination_number": 5.4, "oxygen_bond_angstrom": 2.295, "share_of_its_oxygens_on_Si": 0.55, "share_of_its_oxygens_on_Hf": 0.45}}, "Si_O_Si_bridges": 41, "oxygens_on_one_Si": 14, "O_O_bonds": 0}, "structure_from_the_learned_potentials": {"cell_angstrom": [10.5, 10.5, 28.0], "elements": "Si O O Si Si O O O O Si O O O Si O Si O Si O O O O Si O Si Si Si Si O O Si O O O Si Si Si Si O O O O Si O O O Si O O O O O O O O Si O O O O O O O O O Si O Si O Si O Si O O O Hf O O Hf O Hf Hf Hf O O Hf Hf O Hf O O O Hf O Hf O O O O O Hf Hf O O Hf O Hf O O O O O O Hf Hf O O Hf O O O O O Hf O Hf O O O Hf O Hf O O O Hf Hf O O Hf O O O O Dy O O O O Dy Al O O Al", "tags": "0111101011101010110111000111001100110100100001010011111111011110001000012122112121212112222112111121222122111121111221221211222222122112121121211111111111", "positions_angstrom": [[6.169, 8.598, 8.68], [1.012, 0.178, 11.538], [9.75, 3.229, 9.824], [10.114, 10.021, 11.02], [6.76, 8.332, 15.087], [3.147, 6.063, 6.921], [0.42, 5.432, 10.958], [7.966, 6.501, 6.177], [5.207, 8.204, 9.991], [7.986, 8.698, 12.413], [9.107, 3.467, 19.057], [3.481, 0.656, 8.34], [4.331, 4.506, 13.639], [1.668, 5.991, 7.611], [5.001, 6.292, 11.729], [1.436, 3.488, 6.312], [1.146, 1.51, 13.879], [0.035, 1.524, 15.133], [7.749, 8.847, 8.871], [1.902, 4.6, 15.362], [5.029, 1.181, 10.372], [2.702, 7.437, 11.192], [9.06, 3.06, 6.657], [9.16, 4.525, 7.302], [2.323, 1.757, 8.528], [10.28, 3.926, 11.206], [4.216, 4.947, 12.085], [1.9, 6.131, 10.644], [2.502, 4.258, 5.298], [5.231, 5.897, 5.521], [8.847, 7.907, 9.629], [0.921, 2.895, 11.702], [0.892, 1.212, 9.05], [1.892, 6.64, 9.091], [4.34, 7.78, 11.337], [8.442, 3.079, 13.616], [6.396, 6.218, 6.665], [1.468, 1.522, 12.277], [6.425, 4.864, 7.602], [9.197, 1.808, 7.691], [7.168, 3.992, 14.036], [5.918, 7.503, 7.52], [6.14, 3.351, 7.025], [2.119, 2.193, 6.976], [5.834, 2.175, 8.094], [3.002, 2.72, 9.694], [3.899, 4.96, 5.948], [4.31, 8.725, 12.612], [10.445, 3.09, 5.717], [4.702, 3.563, 6.276], [2.267, 8.784, 19.011], [3.095, 1.69, 12.179], [9.158, 3.873, 12.367], [5.212, 1.729, 13.952], [1.227, 6.573, 16.767], [3.989, 2.278, 10.932], [4.961, 3.493, 11.541], [9.237, 0.661, 10.223], [7.493, 2.953, 6.142], [9.872, 5.598, 15.336], [8.141, 7.634, 11.118], [10.205, 8.758, 9.977], [7.805, 1.65, 13.239], [9.209, 6.753, 8.508], [0.376, 6.528, 6.69], [5.028, 0.92, 8.759], [6.819, 9.789, 12.33], [9.854, 1.72, 9.173], [5.696, 10.062, 8.259], [9.309, 6.097, 7.06], [1.32, 4.409, 7.671], [0.971, 5.956, 15.213], [7.46, 10.155, 20.884], [0.476, 9.104, 17.192], [2.206, 2.419, 22.649], [5.71, 3.791, 21.174], [7.391, 3.466, 17.041], [7.313, 5.96, 16.985], [3.962, 6.374, 22.277], [2.175, 1.019, 18.656], [2.21, 3.789, 21.176], [5.674, 10.113, 17.34], [9.209, 9.041, 21.177], [5.673, 0.997, 18.86], [5.712, 5.229, 22.7], [7.515, 2.138, 18.554], [0.583, 7.479, 18.52], [7.458, 7.629, 20.692], [0.462, 6.376, 22.277], [0.457, 7.628, 20.692], [9.21, 7.67, 22.65], [5.823, 8.776, 18.908], [2.285, 10.054, 17.219], [5.711, 10.479, 22.7], [2.343, 4.821, 17.353], [2.661, 10.158, 15.196], [7.484, 8.546, 16.669], [9.462, 1.037, 18.383], [2.207, 7.669, 22.652], [9.407, 9.506, 12.363], [2.209, 9.04, 21.178], [7.461, 6.376, 22.276], [3.954, 7.628, 20.693], [5.684, 3.527, 19.026], [0.46, 1.126, 22.274], [0.46, 10.154, 20.886], [0.504, 2.356, 18.558], [3.932, 8.769, 17.072], [9.652, 0.218, 15.37], [5.497, 7.398, 15.13], [0.456, 2.378, 20.69], [6.201, 9.918, 15.029], [0.395, 3.993, 17.426], [9.056, 4.791, 16.988], [7.496, 7.331, 18.52], [9.21, 10.479, 22.7], [3.953, 2.378, 20.691], [5.708, 4.821, 17.45], [0.461, 4.905, 20.887], [2.21, 10.478, 22.701], [2.327, 3.514, 19.034], [5.707, 2.421, 22.645], [2.233, 6.242, 18.941], [3.954, 7.369, 18.599], [2.212, 5.228, 22.702], [3.96, 1.127, 22.275], [9.207, 2.421, 22.646], [3.96, 4.904, 20.887], [5.707, 7.67, 22.648], [9.21, 3.792, 21.174], [4.048, 5.97, 17.092], [7.46, 1.127, 22.273], [3.959, 10.154, 20.887], [9.362, 6.282, 18.389], [2.839, 4.918, 11.249], [5.709, 9.042, 21.176], [3.967, 2.14, 18.589], [7.455, 2.38, 20.69], [5.746, 6.237, 18.929], [9.096, 9.979, 17.151], [9.211, 5.229, 22.7], [9.058, 8.766, 18.941], [7.461, 4.906, 20.884], [1.659, 7.0, 14.222], [3.494, 8.189, 14.528], [3.989, 3.415, 16.944], [7.858, 8.028, 13.917], [4.082, 0.852, 16.925], [9.556, 2.814, 14.834], [3.238, 1.795, 15.064], [5.664, 3.357, 13.503], [1.082, 1.626, 16.411], [7.392, 0.638, 17.128], [6.516, 0.487, 13.58]]}, "structure_after_r2SCAN": {"cell_angstrom": [10.5, 10.5, 28.0], "elements": "Si O O Si Si O O O O Si O O O Si O Si O Si O O O O Si O Si Si Si Si O O Si O O O Si Si Si Si O O O O Si O O O Si O O O O O O O O Si O O O O O O O O O Si O Si O Si O Si O O O Hf O O Hf O Hf Hf Hf O O Hf Hf O Hf O O O Hf O Hf O O O O O Hf Hf O O Hf O Hf O O O O O O Hf Hf O O Hf O O O O O Hf O Hf O O O Hf O Hf O O O Hf Hf O O Hf O O O O Dy O O O O Dy Al O O Al", "tags": "0111101011101010110111000111001100110100100001010011111111011110001000012122112121212112222112111121222122111121111221221211222222122112121121211111111111", "positions_angstrom": [[6.169, 8.598, 8.68], [1.169, 0.172, 11.415], [9.747, 3.253, 9.763], [10.252, 10.019, 10.931], [6.96, 8.27, 14.875], [3.147, 6.063, 6.921], [0.479, 5.447, 10.929], [7.966, 6.501, 6.177], [5.237, 8.177, 9.958], [8.201, 8.631, 12.299], [9.39, 3.43, 18.704], [3.481, 0.656, 8.34], [4.494, 4.425, 13.57], [1.668, 5.991, 7.611], [5.032, 6.351, 11.76], [1.436, 3.488, 6.312], [1.277, 1.56, 13.714], [0.211, 1.508, 14.965], [7.749, 8.847, 8.871], [2.134, 4.482, 15.034], [5.074, 1.199, 10.36], [2.759, 7.488, 11.138], [9.06, 3.06, 6.657], [9.16, 4.525, 7.302], [2.323, 1.757, 8.528], [10.349, 3.94, 11.119], [4.286, 4.98, 12.067], [1.953, 6.163, 10.651], [2.502, 4.258, 5.298], [5.231, 5.897, 5.521], [8.908, 7.941, 9.562], [1.002, 2.882, 11.514], [0.892, 1.212, 9.05], [1.892, 6.64, 9.091], [4.381, 7.823, 11.303], [8.586, 3.038, 13.529], [6.396, 6.218, 6.665], [1.575, 1.546, 12.131], [6.425, 4.864, 7.602], [9.197, 1.808, 7.691], [7.297, 3.937, 13.927], [5.918, 7.503, 7.52], [6.14, 3.351, 7.025], [2.119, 2.193, 6.976], [5.834, 2.175, 8.094], [3.057, 2.755, 9.634], [3.899, 4.96, 5.948], [4.429, 8.84, 12.51], [10.445, 3.09, 5.717], [4.702, 3.563, 6.276], [2.564, 8.731, 18.679], [3.195, 1.785, 12.12], [9.279, 3.871, 12.313], [5.399, 1.671, 13.675], [1.565, 6.556, 16.37], [4.072, 2.353, 10.858], [5.063, 3.572, 11.405], [9.289, 0.675, 10.259], [7.493, 2.953, 6.142], [10.15, 5.549, 15.0], [8.314, 7.556, 11.043], [10.272, 8.82, 9.818], [8.014, 1.596, 13.116], [9.209, 6.753, 8.508], [0.376, 6.528, 6.69], [5.028, 0.92, 8.759], [7.04, 9.721, 12.161], [9.854, 1.72, 9.173], [5.696, 10.062, 8.259], [9.309, 6.097, 7.06], [1.32, 4.409, 7.671], [1.248, 5.869, 14.856], [7.766, 10.099, 20.535], [0.748, 9.061, 16.889], [2.512, 2.364, 22.3], [6.016, 3.735, 20.825], [7.667, 3.408, 16.717], [7.614, 5.912, 16.64], [4.268, 6.319, 21.928], [2.467, 0.992, 18.381], [2.516, 3.734, 20.828], [5.93, 10.085, 17.048], [9.515, 8.986, 20.828], [5.948, 0.957, 18.55], [6.018, 5.174, 22.351], [7.796, 2.091, 18.222], [0.883, 7.414, 18.168], [7.764, 7.574, 20.344], [0.768, 6.32, 21.928], [0.763, 7.572, 20.343], [9.516, 7.615, 22.301], [6.095, 8.717, 18.587], [2.537, 10.04, 16.954], [6.018, 10.424, 22.351], [2.644, 4.775, 16.999], [2.837, 10.162, 14.938], [7.721, 8.494, 16.408], [9.741, 0.999, 18.077], [2.513, 7.614, 22.303], [9.63, 9.419, 12.276], [2.515, 8.984, 20.829], [7.768, 6.32, 21.927], [4.26, 7.572, 20.344], [5.962, 3.49, 18.666], [0.766, 1.071, 21.926], [0.766, 10.098, 20.537], [0.787, 2.339, 18.235], [4.188, 8.739, 16.749], [9.877, 0.167, 15.101], [5.692, 7.351, 14.873], [0.762, 2.322, 20.341], [6.419, 9.866, 14.807], [0.689, 4.011, 17.145], [9.34, 4.725, 16.647], [7.788, 7.259, 18.2], [9.516, 10.424, 22.351], [4.259, 2.322, 20.342], [6.0, 4.778, 17.083], [0.768, 4.85, 20.538], [2.516, 10.423, 22.352], [2.636, 3.485, 18.681], [6.013, 2.365, 22.297], [2.518, 6.196, 18.582], [4.252, 7.317, 18.259], [2.519, 5.172, 22.353], [4.266, 1.071, 21.926], [9.513, 2.365, 22.297], [4.266, 4.849, 20.538], [6.014, 7.615, 22.299], [9.516, 3.736, 20.825], [4.336, 5.93, 16.753], [7.767, 1.072, 21.924], [4.265, 10.098, 20.538], [9.666, 6.249, 18.021], [2.899, 4.951, 11.253], [6.015, 8.986, 20.827], [4.257, 2.11, 18.252], [7.761, 2.324, 20.341], [6.041, 6.175, 18.573], [9.362, 9.923, 16.889], [9.517, 5.174, 22.351], [9.343, 8.712, 18.627], [7.767, 4.851, 20.535], [1.958, 6.839, 13.807], [3.66, 8.162, 14.382], [4.259, 3.362, 16.569], [8.089, 7.932, 13.766], [4.339, 0.816, 16.613], [9.699, 2.804, 14.761], [3.432, 1.814, 14.795], [5.831, 3.313, 13.304], [1.289, 1.603, 16.204], [7.665, 0.581, 16.835], [6.695, 0.438, 13.369]]}, "notes_on_the_results": {"known_limit": "Where our DFT code holds a lanthanide's 4f shell in the core, it uses pslibrary's PAW files with an added f projector. That projector was set by agreement with VASP, so a repeat in VASP isn't wholly independent. "}, "run_times": ["melt and quench of 2 cells with the learned potential PET-MAD, 64 runs (154 atoms): 1,965 to 4,939 s each on 4 vCPUs (AMD EPYC, Intel Xeon).", "r²SCAN relaxation in our DFT code, 126 runs (154 atoms): 100 to 594 s each on 16 vCPUs (AMD EPYC, Intel Xeon).", "HSE06 single point in our DFT code, 4 runs (154 atoms): 413 to 609 s each on 16 vCPUs (AMD EPYC)."]}